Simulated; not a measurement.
{"fragment": "Al(CH3CH(CH2)CH3)2Cl", "formula": "AlC8H18Cl", "abbreviations": {"CH3CH(CH2)CH3": "isobutyl, C4H9"}, "face": "D0₂₃-ZrAl₃(110)", "about": "Part of a network of reactions for the thermal atomic layer deposition of ZrAl3 on itself. The slab was cut from the crystal at rev-vdW-DF2's lattice (a = 4.007, c = 17.296 Å), and is 8.6 Å thick, with its lowest 57% of atoms held and Al outermost. In rev-vdW-DF2 it had the lowest surface energy of 26 endings of 5 low-index faces that aren't polar, each in its smallest cell, at chemical potentials midway between those of the film's equilibria with its two neighbouring solids. In rev-vdW-DF2's tests of this slab with Cl, CO and an adatom, a finer k-mesh than the energies' moved an energy of adsorption by up to 0.03 eV (1.9%), a wider cell (where the site was the same) by 0.01 eV (0.7%), and more held layers by 0.05 eV (3.6%), where the percentages are of those energies' mean size. The film is taken to be this form of the crystal, though it may grow in another, or be amorphous.", "method": "Plane-wave PAW DFT. rev-vdW-DF2 made the structures and vibrations, from starts that learned potentials proposed, and r²SCAN+rVV10, optB88-vdW and RPBE are single points on those structures. optB88-vdW is close kin to rev-vdW-DF2, so their agreement shows little, and RPBE has no dispersion, so it binds large fragments too weakly. A star marks what is adsorbed. Each fragment is alone in its cell on a clean face, where a film that grows is crowded and rough. Energies are electronic, with no zero-point energy unless they say so. The slab is Al110Zr30, with its lowest 80 atoms held, in a cell of 2.45 nm² by 27.5 Å, with a dipole correction. Its k-mesh is 2×2 shifted for structures and 2×2 shifted for energies, which are extrapolated from a Gaussian smearing of 0.2 eV. Each energy had a search for lower electronic states. rev-vdW-DF2's also tested for a magnet, and the other methods have spin only where it found one. Free molecules and solids were relaxed in rev-vdW-DF2 too, in cells and meshes of their own, and each method has one cutoff for them and the slab. Atoms count as bonded within 1.22 times the sum of their covalent radii plus 0.1 Å, and hollows of different stacking aren't told apart. Wavenumbers are with the slab held still, so by the reduced mass the stretch of a bond to one of its atoms is too low, by up to about half where that atom is much the lighter.", "search": "The learned potential PET-MAD relaxed 112 starts, which were made by docking it at random sites. It then tried 96 changes to the lowest. Another learned potential relaxed 144 more starts. DFT relaxed 6 of the proposed structures. Its state came from none of those searches' starts, but from a second search or a saddle's descent.", "known_errors": ["Against 9 binding energies of H, O and small molecules on Ru, Rh and Ir, derived from measurements, the mean absolute error was 0.33 eV (29% of the mean size) in rev-vdW-DF2, 0.49 (43%) in r²SCAN+rVV10, 0.33 (29%) in optB88-vdW and 0.29 (25%) in RPBE. In rev-vdW-DF2, all of them were too strong. RPBE's error is mostly that of NH₃ and two alkanes, which it binds too weakly or not at all. In rev-vdW-DF2, 7 differences between them of over 0.2 eV (0.61 on average) were 25% off, and 100% had the right sign. So rev-vdW-DF2 missed our pass mark (0.2 eV and 25%, with differences under 50% off and 85% right in sign). Trends between faces are barely tested. No measured case had a halogen, a precursor or a large ligand, or was on Mo or a compound.", "In all 26 whole reactions that were checked against tabulated enthalpies (of metal halides, carbonyls and RuO₄), all four methods put the way from the gaseous precursor to the film too far uphill, by a mean 1.6 to 1.9 eV a molecule (47% to 57% of the mean size). Their spread doesn't show this error, and how it's shared among the steps is unknown.", "A random 75 early fragments were searched again, about three times as hard and from another seed. In rev-vdW-DF2 that found a state over 0.1 eV lower (3% of a mean formation energy) in 6 of them, by at most 0.8 eV. The larger ones among them had had about 50 to 65 starts on PET-MAD, where later ones have 112."], "first_starts_that_became_something_else_on_PET-MAD": {"Al(CH3CH(CH2)CH3)Cl* + CH3CH(CH2)CH3*": 17, "Al(CH3CH(CH2)CH3)2* + Cl*": 1}, "adsorption_energy_eV": {"reaction": "Al(CH3CH(CH2)CH3)2Cl(g) → Al(CH3CH(CH2)CH3)2Cl*", "rev-vdW-DF2": -1.65, "r²SCAN+rVV10": -1.77, "optB88-vdW": -1.67, "RPBE": -0.16, "range": "1.61 eV, 123% of their mean size (0.12 eV without RPBE)", "signs": "agree"}, "formation_energy_eV": {"reaction": "Al(solid) + 8 CH4(g) + HCl(g) → Al(CH3CH(CH2)CH3)2Cl* + 7.5 H2(g)", "rev-vdW-DF2": 2.36, "r²SCAN+rVV10": 2.85, "optB88-vdW": 2.1, "RPBE": 5.09, "range": "2.99 eV, 96% of their mean size (0.75 eV without RPBE)", "signs": "agree"}, "desorption": {"about": "Whole, by detailed balance with an ideal gas, assuming that every collision sticks with no barrier, on 15 sites a nm². It may react sooner. The adsorbate's atoms vibrate harmonically on a rigid slab, with imaginary modes and those under 50 cm⁻¹ raised to that, which understates the entropy of what is loosely bound.", "°C": [200, 300, 400], "rev-vdW-DF2_zero_point_change_on_adsorbing_eV": -0.01, "free_energy_of_adsorption_at_10_Pa_eV": {"rev-vdW-DF2": [-0.17, 0.13, 0.43], "r²SCAN+rVV10": [-0.29, 0.01, 0.31], "optB88-vdW": [-0.2, 0.1, 0.4]}, "log10_rate_constant_per_s": {"rev-vdW-DF2": [1.9, 4.9, 6.9], "r²SCAN+rVV10": [0.7, 3.8, 6.0], "optB88-vdW": [1.7, 4.7, 6.7], "range": [1.2, 1.1, 0.9]}, "unbound_at_this_structure_or_too_weakly_bound_for_a_rate_in": ["RPBE"]}, "in_rev-vdW-DF2": {"bonded": "Al to 3 Al and 1 Zr; C to 1 Al; Cl to 1 Al", "bonds_to_the_slab_Å": {"Al1–Al(s)": [2.69, 3.04, 3.07], "Al1–Zr(s)": [2.97], "C15–Al(s)": [2.25], "Cl28–Al(s)": [2.37]}, "own_bonds_Å": {"Al1–C2": 2.0, "C2–C5": 1.53, "C5–C7": 1.53, "C5–C11": 1.53, "Al1–C15": 2.23, "C15–C18": 1.55, "C18–C20": 1.53, "C18–C24": 1.53, "Al1–Cl28": 2.42}, "bader_charge_e": -1.02, "bader_charges_e": {"Al1": 1.45, "C2": -0.64, "C5": 0.08, "C7": 0.01, "C11": 0.02, "C15": -0.84, "C18": 0.09, "C20": 0.03, "C24": 0.01, "Cl28": -0.88}, "work_function_eV": {"clean": 4.21, "with_it": 4.14}, "d_band_centre_of_the_bonded_atoms_when_clean_eV": 1.24, "largest_move_of_a_slab_atom_Å": 0.2, "wavenumbers_cm-1": "37 46 52 60 69 76 94 101 112 117 144 173 178 194 221 239 253 255 270 280 298 342 379 385 397 415 489 581 609 632 797 808 888 902 921 931 939 940 996 1003 1051 1056 1144 1147 1156 1168 1188 1207 1293 1301 1304 1313 1340 1345 1360 1362 1368 1382 1417 1428 1434 1435 1442 1447 1447 1451 2799 2823 2855 2894 2897 2904 2918 2920 2926 2928 2962 2969 2983 2987 2989 2990 2996 3002", "structure_Å": "Al1 0.00 0.00 1.44; C2 1.36 -0.54 2.81; H3 0.95 -0.25 3.80; H4 2.21 0.15 2.64; C5 1.90 -1.97 2.88; H6 2.19 -2.27 1.85; C7 0.84 -2.96 3.38; H8 -0.06 -2.97 2.75; H9 0.51 -2.69 4.40; H10 1.24 -3.99 3.42; C11 3.16 -2.06 3.74; H12 3.57 -3.08 3.75; H13 2.95 -1.77 4.78; H14 3.95 -1.38 3.36; C15 0.00 2.13 2.11; H16 1.04 1.98 2.46; H17 0.05 3.17 1.71; C18 -0.95 2.24 3.32; H19 -1.06 1.25 3.79; C20 -0.35 3.18 4.37; H21 -1.00 3.25 5.26; H22 0.64 2.83 4.70; H23 -0.23 4.20 3.96; C24 -2.35 2.71 2.92; H25 -2.30 3.73 2.49; H26 -3.02 2.76 3.79; H27 -2.81 2.05 2.17; Cl28 -2.07 -0.84 2.37; Zr(s) -0.07 -0.50 -1.48; Al(s) -2.32 -1.50 0.10; Al(s) -0.20 2.17 -0.14; Al(s) 2.35 0.64 -0.38"}, "doubts": ["Some of these results are doubtful; see the notes after them."], "notes_on_the_results": {"doubts": ["In DFT 5 of its 6 starts didn't stay whole, and the lowest of those became Al(CH3CH(CH2)CH3)Cl* + CH3CH(CH2)CH3*, so this minimum may be a high and short-lived one, whose energy is no guide to how strongly the face binds it."]}, "run_times": ["a search for a fragment's poses with the learned potential PET-MAD (168 atoms): 1,544 s on 16 vCPUs (Intel Xeon).", "relaxations with a learned potential, and not DFT (168 atoms): 31 s on one shared H100.", "rev-vdW-DF2 relaxation of a slab, 7 runs (140 to 168 atoms): 65 to 1,867 s each on 16 vCPUs (AMD EPYC, Intel Xeon).", "rev-vdW-DF2 single point on a slab, with a search for lower electronic states, 3 runs (140 to 168 atoms): 54 to 376 s each on 16 vCPUs (AMD EPYC).", "r²SCAN+rVV10 single point on a slab, with a search for lower electronic states, 2 runs (140 to 168 atoms): 318 to 490 s each on 16 vCPUs (Intel Xeon).", "optB88-vdW single point on a slab, with a search for lower electronic states, 2 runs (140 to 168 atoms): 87 to 108 s each on 16 vCPUs (AMD EPYC, Intel Xeon).", "RPBE single point on a slab, with a search for lower electronic states, 2 runs (140 to 168 atoms): 33 to 51 s each on 16 vCPUs (AMD EPYC).", "rev-vdW-DF2 force constants of an adsorbate by finite differences in the DFT code, 5 runs (168 atoms): 910 to 1,891 s each on 16 vCPUs (AMD EPYC, Intel Xeon)."]}